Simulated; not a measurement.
{"step": "Si• + H₂S → Si–SH + H", "site": "a dangling bond on Si, backed by three O", "place": "3.6 Å into the amorphous SiO₂ from interface 2, strained Si₀.₅Ge₀.₅(001) under SiO₂", "stack": "SiO₂ on strained Si₀.₅Ge₀.₅(001)", "series": ["a molecule that passivates one dangling bond and frees an H atom (at H113, a dangling bond on Si, backed by three O) in a stack of SiO₂ on strained Si₀.₅Ge₀.₅(001), by the molecule", "X• + H₂S → X–SH + H (X is the site's own atom), at the dangling bond that H113 leaves in a stack of SiO₂ on Si(001) (model 3), and in stacks of the same bonding, by the channel's share of Ge"], "model": "The clean cell has 208 atoms and is 10.9 × 10.9 Å in the plane. It repeats 18 Å of Si₀.₅Ge₀.₅ and 12 Å of amorphous SiO₂, with no vacuum. In the plane the Si₀.₅Ge₀.₅ has r²SCAN's lattice constant of Si (a = 5.444 Å). The alloy is ordered, but its atoms that bond to the film's anions are all Si, and so are those that bear H. Its band edges are those of a 16-atom cell, which in r²SCAN lay within 0.06 eV (about 10% of the gap) of the mean of six random 64-atom ones. The film is one small, fully bonded network of about 2.2 g/cm³, which stands in for the glass. The channel's atoms with one, two and three bonds to O number 2, 5 and 2 at interface 1, and 2, 5 and 0 at interface 2. The cell has the bonds of a model of SiO₂ on Si(001). That is one of 48 networks that were annealed by switching bonds under a model of springs, with six H atoms on chosen sorts of site. The learned potential PET-MAD relaxed the lowest, and r²SCAN chose among eight for a low energy, a clean gap, a small field in the channel and a usual density. The cell was aged until 47 anneals and pushes with PET-MAD proposed nothing that r²SCAN put 0.01 eV lower. r²SCAN then relaxed its atoms and its period. A real interface has many local structures, and this is only one. The disorder of so small a cell leaves a built-in field of about 0.5 V/nm in the film, in HSE06, which shifts its levels with depth.", "method": "Plane-wave PAW DFT in our DFT code, with waves that fade out about a cutoff of 510 eV and end at 561, the one k-point (¼, ¼, ¼) and 0.01 eV of Gaussian smearing. A model of springs sketched routes for this step, with its possible partners and the sides from which they meet. A learned potential followed those, and proposed 4 routes. The meta-GGA r²SCAN took a single point at each one's top, and relaxed the ends of each, with all atoms free in a fixed lattice. It ran a climbing-image nudged elastic band of five inner images on 3 of them, and the one with about the lowest top is given, with a preference for the named bonds and for low ends. The screened hybrid HSE06 then relaxed that route's ends and band again. The values in the double range-separated hybrid HISS and the long-range corrected hybrid LC-ωPBE are single points on HSE06's structures. The values in r²SCAN+rVV10 and the GGA RPBE are single points on r²SCAN's structures. The periodic images of each stage's fitted dipole are removed by this study's own model of layered dielectrics. Every functional's start, top and end were solved with a search for lower electronic states. This is one step at one site of one model, and another mechanism can be lower. The energies have no vibrations, tunnelling or temperature.", "known_errors": "Against 10 measured activation energies of H₂'s reaction with dangling bonds and of the H's loss, with zero-point terms, HSE06 was 0.35 eV off on average (16% of their size). That missed our marks, but beat predicting no change between like cases. The others' mean misses were: HISS 0.36 eV (17%), r²SCAN 0.39 eV (18%). At the Si and Ge of a channel, its barriers counted from H₂ in the gas were on average 0.33 eV too low (21%), and its energies to free an H atom 0.48 eV too high (18%). Some of the measured barriers count from H₂ dissolved in the oxide, which could move that first error by 0.1 eV (6%) either way. Those are all in Si, SiGe, SiC or SiO₂, and no other material's, passivant's or step's energy was checked. In 162 cases drawn at random, a wider search from another seed found a top over 0.1 eV lower in r²SCAN for 11, by up to 1.05 eV (65% of its barrier). In 124 cases, VASP's r²SCAN barrier on the same structures differed by 0.01 eV on average (0.9%). A site alone was relaxed once from the clean stack's structure, with no search for lower forms. ", "notes": ["In r²SCAN the program warned that an end may lie above its minimum, which would make the barrier from it too low.", "In RPBE the top's final energy lies 0.11 eV under an end's, which stands for it."], "conventions": "The reaction energy is the end's less the start's. Each is this route's own local minimum, with the reactants or the products side by side, and their lowest form can lie well under it. Atoms keep their numbers in the clean stack, but for added ones and the site's own H, which follow those, and z runs across the layers. Each near atom is given in one periodic image, so a bond may cross the cell's edge. An IAO charge is an atom's charge in our DFT code's intrinsic atomic orbitals.", "bonds_in_HSE06": {"broken": ["S209–H211"], "formed": ["Si112–S209"]}, "barrier_eV": {"HSE06": 0.19, "HISS": 0.21, "LC-ωPBE": 0.28, "r²SCAN": 0.15, "r²SCAN+rVV10": 0.15, "RPBE": 0.31}, "reverse_barrier_eV": {"HSE06": 0.06, "HISS": 0.16, "LC-ωPBE": 0.21, "r²SCAN": 0.04, "r²SCAN+rVV10": 0.05, "RPBE": 0.0}, "reaction_energy_eV": {"HSE06": 0.13, "HISS": 0.06, "LC-ωPBE": 0.07, "r²SCAN": 0.11, "r²SCAN+rVV10": 0.11, "RPBE": 0.31}, "eV over the neutral dangling bond alone and H₂S in the gas": {"start": {"HSE06": 0.07, "HISS": 0.07, "LC-ωPBE": 0.14, "r²SCAN": -0.14, "r²SCAN+rVV10": -0.44, "RPBE": 0.37}, "top": {"HSE06": 0.26, "HISS": 0.28, "LC-ωPBE": 0.42, "r²SCAN": 0.01, "r²SCAN+rVV10": -0.29, "RPBE": 0.68}, "end": {"HSE06": 0.2, "HISS": 0.12, "LC-ωPBE": 0.21, "r²SCAN": -0.03, "r²SCAN+rVV10": -0.33, "RPBE": 0.68}}, "agreement_of_the_functionals": {"spread_of_the_barrier": "0.16 eV, or 84% of HSE06's barrier", "all_give_the_reaction_energy_one_sign": true}, "paths": {"HSE06": {"distance_along_it_angstrom": [0.0, 0.67, 1.2, 1.74, 2.27, 3.0, 3.76], "uncorrected_energy_eV": [0.0, 0.02, 0.08, 0.19, 0.14, 0.16, 0.13], "lengths_angstrom": {"Si112–S209": [2.93, 2.81, 2.56, 2.17, 2.12, 2.12, 2.11], "S209–H211": [1.35, 1.35, 1.38, 1.77, 2.32, 2.33, 2.64]}}, "r²SCAN": {"distance_along_it_angstrom": [0.0, 0.52, 1.16, 1.65, 2.12, 2.84, 3.46], "uncorrected_energy_eV": [0.0, 0.01, 0.07, 0.15, 0.1, 0.12, 0.11], "lengths_angstrom": {"Si112–S209": [2.94, 2.86, 2.56, 2.2, 2.13, 2.13, 2.12], "S209–H211": [1.35, 1.36, 1.39, 1.7, 2.22, 2.25, 2.5]}}}, "hydrogen's_vibrations_in_r²SCAN": {"moving_atoms_with_all_others_held": ["H211"], "harmonic_modes_per_cm": {"start": [304, 820, 2570], "top": [265, 460, 572], "end": [212, 300, 408]}, "note": "The top's unstable mode needs atoms that are held here, so it isn't among these, and the top's zero-point term keeps a mode too many.", "zero_point_energy_to_add_eV": {"barrier": {"H": -0.149, "D": -0.105}, "reverse_barrier": {"H": 0.023, "D": 0.017}, "reaction_energy": {"H": -0.172, "D": -0.122}}}, "rates": {"about": "Estimates as (kT/h) exp(−barrier/kT), with any zero-point term above, and with no entropy or tunnelling. They are for atoms that already lie as at that end, so the supply of a reactant isn't in them. A barrier under 0.15 eV has none, nor has a path with no top between its ends, or an end that is held or that lies over a dip. The isotope ratio is from the harmonic partition functions of the modes above. An error of 0.1 eV is a factor of 18 at 125 °C, and of 6 at 400 °C.", "forward at 125 °C": {"log10_per_second": {"RPBE": 10.9}, "rate_over_that_with_D_for_every_moving_H": 2.8}, "forward at 400 °C": {"log10_per_second": {"RPBE": 11.9}, "rate_over_that_with_D_for_every_moving_H": 1.6}, "reverse at 125 °C": {"log10_per_second": {"HISS": 10.6, "LC-ωPBE": 10.0}, "spread_in_decades": 0.6, "rate_over_that_with_D_for_every_moving_H": 0.9}, "reverse at 400 °C": {"log10_per_second": {"HISS": 11.8, "LC-ωPBE": 11.4}, "spread_in_decades": 0.4, "rate_over_that_with_D_for_every_moving_H": 1.0}}, "electrons_in_HSE06": {"gap of Si₀.₅Ge₀.₅, eV": 0.74, "start": {"iao_charges": {"S209": -0.15, "H210": 0.14, "H211": 0.12, "Si112": 1.34}, "hirshfeld_spins": {"Si112": 0.57, "S209": 0.14}, "localised orbitals over the valence edge of Si₀.₅Ge₀.₅": [{"eV": -2.65, "spin": "down", "filling": 1.0, "largest_shares": {"S209": 0.66}}, {"eV": -0.47, "spin": "up", "filling": 1.0, "largest_shares": {"Si112": 0.46, "S209": 0.17, "O199": 0.09}}]}, "top": {"iao_charges": {"S209": -0.19, "H210": 0.14, "H211": -0.1, "Si112": 1.56}, "hirshfeld_spins": {"H211": 0.48, "S209": 0.24, "Si112": 0.12}, "localised orbitals over the valence edge of Si₀.₅Ge₀.₅": [{"eV": -3.04, "spin": "down", "filling": 1.0, "largest_shares": {"S209": 0.61}}, {"eV": -0.34, "spin": "up", "filling": 1.0, "largest_shares": {"H211": 0.43, "S209": 0.27, "Si112": 0.12}}]}, "end": {"iao_charges": {"S209": -0.33, "H210": 0.14, "H211": -0.01, "Si112": 1.61}, "hirshfeld_spins": {"H211": 0.77}, "localised orbitals over the valence edge of Si₀.₅Ge₀.₅": [{"eV": -2.64, "spin": "down", "filling": 1.0, "largest_shares": {"S209": 0.56}}, {"eV": -2.14, "spin": "up", "filling": 1.0, "largest_shares": {"S209": 0.37, "H211": 0.29}}]}}, "ends_in_HSE06": {"start": [{"atom": "S209", "bonds_angstrom": {"H210": 1.342, "H211": 1.348}, "bond_angles_degrees": [92.2]}, {"atom": "H210", "bonds_angstrom": {"S209": 1.342}}, {"atom": "H211", "bonds_angstrom": {"S209": 1.348}}, {"atom": "Si112", "bonds_angstrom": {"O195": 1.632, "O199": 1.64, "O151": 1.654}, "bond_angles_degrees": [104.4, 106.7, 111.4]}], "end": [{"atom": "S209", "bonds_angstrom": {"H210": 1.344, "Si112": 2.113}, "bond_angles_degrees": [94.3]}, {"atom": "H210", "bonds_angstrom": {"S209": 1.344}}, {"atom": "H211", "bonds_angstrom": {}}, {"atom": "Si112", "bonds_angstrom": {"O195": 1.614, "O199": 1.617, "O151": 1.632, "S209": 2.113}, "bond_angles_degrees": [107.4, 107.8, 108.3, 109.4, 111.6, 112.2]}]}, "near_atoms_in_HSE06_angstrom": {"start": {"H211": [0.01, -0.66, -0.46], "S209": [-0.15, -0.31, 0.83], "H210": [-1.29, 0.35, 0.57], "O158": [1.61, 2.2, -0.73], "O172": [1.04, 0.45, -2.69], "O206": [1.31, -2.02, -1.94], "Si127": [1.11, 2.01, -2.25], "O114": [-2.07, 2.5, -0.39], "H115": [-1.66, 2.95, 0.35], "Si135": [2.03, -0.82, -2.77], "O145": [-2.83, -2.07, -0.68], "Si112": [-1.52, -1.77, 2.98], "O143": [1.86, -2.42, 2.24], "O163": [3.59, -0.43, 1.47], "O169": [3.43, -0.35, -2.15], "O195": [-2.33, -2.65, 1.87], "Si117": [0.95, -3.56, -2.34], "Si140": [3.28, -1.67, 2.47], "Si121": [-2.97, -3.18, 0.5], "O183": [-0.57, -3.95, -1.97], "O151": [-0.37, -2.81, 3.55], "O162": [-2.85, 2.34, 2.7], "Si130": [0.93, -3.56, 2.94], "O199": [-2.6, -1.37, 4.14], "O164": [0.44, -4.66, 1.86], "Si129": [-3.53, -0.48, 5.12]}, "top, those over 0.1 Å from the start": {"H211": [0.0, 0.0, 0.0], "S209": [-0.56, -0.37, 1.63], "H210": [-1.72, 0.18, 1.23], "Si112": [-1.55, -1.85, 2.88], "O195": [-2.45, -2.77, 1.9], "O199": [-2.53, -1.25, 4.03]}, "end, those over 0.1 Å from the start": {"H211": [1.35, -0.43, 0.06], "S209": [-0.64, -0.3, 1.79], "H210": [-1.77, 0.05, 1.14], "Si112": [-1.57, -1.85, 2.89], "O195": [-2.45, -2.76, 1.89], "O199": [-2.54, -1.28, 4.05]}}, "other_routes_in_r²SCAN": ["Its top lies 0.06 eV over the given one's.", "Its top lies 0.04 eV over the given one's."], "run_times": ["r²SCAN relaxation in our DFT code (208 atoms): 57 s on 16 vCPUs (AMD EPYC).", "r²SCAN single point with a search for lower states in our DFT code, 5 runs (207 to 210 atoms): 113 to 503 s each on 16 vCPUs (AMD EPYC, AMD EPYC 9755, Intel Xeon, Intel Xeon 6975P-C).", "sketches of the reaction's routes from a model of springs: 5 s on 2 vCPUs (Intel Xeon).", "searches for saddles and their ends with a learned potential, and not DFT (210 atoms): 132 s on one shared H100.", "r²SCAN single point in our DFT code, 4 runs (210 atoms): 72 to 225 s each on 16 vCPUs (AMD EPYC, Intel Xeon).", "r²SCAN relaxation of a reaction's end in our DFT code, 9 runs (207 to 210 atoms): 144 to 776 s each on 16 vCPUs (AMD EPYC, AMD EPYC 9755, Intel Xeon).", "r²SCAN elastic band in our DFT code, 3 runs (210 atoms): 1,010 to 2,009 s each on 32 vCPUs (AMD EPYC, Intel Xeon).", "HSE06 relaxation in our DFT code (208 atoms): 292 s on 16 vCPUs (AMD EPYC).", "HSE06 single point with a search for lower states in our DFT code, 2 runs (207 to 208 atoms): 31 to 32 s each on one H200.", "HSE06 relaxation of a reaction's end in our DFT code, 2 runs (210 atoms): 936 to 1,398 s each on 16 vCPUs (AMD EPYC).", "HSE06 elastic band in our DFT code (210 atoms): 5,036 s on 32 vCPUs (AMD EPYC).", "HSE06 single point with a search for lower states in our DFT code, 3 runs (210 atoms): 37 to 39 s each on one H100.", "HSE06 relaxation of a reaction's end in our DFT code (207 atoms): 20 s on one H200.", "HISS single point with a search for lower states in our DFT code, 4 runs (208 to 210 atoms): 48 to 64 s each on one H100.", "HISS single point with a search for lower states in our DFT code (207 atoms): 45 s on one H200.", "RPBE single point with a search for lower states in our DFT code, 5 runs (207 to 210 atoms): 84 to 634 s each on 16 vCPUs (AMD EPYC, Intel Xeon).", "r²SCAN+rVV10 single point with a search for lower states in our DFT code, 5 runs (207 to 210 atoms): 103 to 338 s each on 16 vCPUs (AMD EPYC, Intel Xeon).", "LC-ωPBE single point with a search for lower states in our DFT code, 3 runs (210 atoms): 72 s each on one H100.", "LC-ωPBE single point with a search for lower states in our DFT code, 2 runs (207 to 208 atoms): 62 to 71 s each on one H200.", "r²SCAN displacements of hydrogen in our DFT code, 3 runs (210 atoms): 323 to 354 s each on 16 vCPUs (AMD EPYC)."]}